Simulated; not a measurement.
{"formula": "YAu3", "space_group": "Pmmn", "property": "electric field gradients and quadrupole couplings", "method": {"name": "r²SCAN", "program": "dft", "known_error": "These runs use's own PAW data, which differ from the ground state's."}, "notes": ["The gradients are for atoms at rest. Vzz is the tensor's principal value of largest size. A coupling is the size of eQVzz/h, for the isotope's tabulated quadrupole moment Q (Stone, IAEA, INDC(NDS)-0833, 2021). A site's number counts its element's sites in the structure's order.", "Spin–orbit coupling is left out, which can move the gradients at and beside Au. In our tests it moved some heavy elements' by next to nothing, and Bi's in Bi₂Se₃ by over half."], "caution": "Some of these results are doubtful; see the notes after them.", "structure": {"origin_choice": 2, "cell": {"a": 5.027, "b": 6.168, "c": 5.114}, "sites": [["Y", "2a", 0.25, 0.25, 0.1551], ["Au", "2b", 0.25, 0.75, 0.1678], ["Au", "4e", 0.25, 0.5078, 0.6606]], "relaxed_in": "r²SCAN", "starting_structure": "a calculated one from the Materials Project"}, "values": {"sites": {"Y": {"Vzz_1e21_V_per_m2": -1.35, "asymmetry": 0.88}, "Au1": {"Vzz_1e21_V_per_m2": -12.1, "asymmetry": 0.46, "Vzz_axis": "along c", "isotope": "197Au", "quadrupole_coupling_size_MHz": 159, "highest_NQR_line_MHz": 82.4}, "Au2": {"Vzz_1e21_V_per_m2": 2.33, "asymmetry": 0.39, "Vzz_axis": "towards a neighbouring Au", "isotope": "197Au", "quadrupole_coupling_size_MHz": 30.9, "highest_NQR_line_MHz": 15.8}}}, "ground_state": {"method": "r²SCAN", "program": "dft", "energy_above_hull_meV_per_atom": 0, "magnetic_order": "none"}, "notes_on_the_results": {"notes": ["At Au2, a coarser mesh of k-points changes the gradient by 7%.", "By Löwdin's projections in the DFT code, Au1's d orbitals hold 9.68 electrons, and dxy + dx²−y² − (dxz + dyz)/2 − dz² is −0.01, with z along the axis of Vzz; Au2's d orbitals hold 9.68 electrons, and dxy + dx²−y² − (dxz + dyz)/2 − dz² is −0.02, with z along the axis of Vzz. These counts move charge from anions to cations, so they compare only between sites with like neighbours, and to about 0.03 electron. A positive imbalance makes Vzz more positive, but uneven p orbitals, which aren't counted, often outweigh it.", "The gradient at Au1 and Au2 is less sure than the known error says. Those of linear gold(I) were 11 to 38% too small, and those of square-planar gold(III) up to 1.9 mm/s off, most of all where the measured one is near zero.", "At Y, a coarser mesh of k-points may change the gradient by up to a quarter, or by 0.04 × 10²¹ V/m² where it is small.", "Where the asymmetry is near 1, Vzz's sign and axis say little.", "The remaining notes are on the crystal's structure and ground state.", "Learned potentials relaxed some other structures of this formula and put them higher, and DFT didn't calculate them, so one may still be lower."]}, "run_times": {"this_property": ["r²SCAN single point with electric field gradients (8 atoms, 2,574 k-points): 3.2 min on 4 vCPUs (Intel Xeon).", "r²SCAN single point with electric field gradients on a coarser k-mesh as a check (8 atoms, 1,134 k-points): 2.4 min on 4 vCPUs (Intel Xeon).", "r²SCAN single point (8 atoms, 560 k-points): 15 s on 4 vCPUs (AMD EPYC).", "Together these used 23 vCPU-minutes."]}}